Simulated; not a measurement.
{"formula": "Li3PaSe4", "space_group": "P2/c", "property": "relaxed structure and formation energy", "method": {"name": "r²SCAN", "program": "dft", "known_error": "On compounds of Pa to Cm in our tests, with or without rVV10, it missed over 50 measured formation enthalpies by 0.07 to 0.08 eV per atom and 147 volumes by 2.2% on average. Its competing phases and elements may have used any of our builds. Put on one zero, their energies agreed within 0.13 meV per atom in nine of ten, but about one magnetic run in fifty ended in another state."}, "notes": ["A learned potential took the relaxation's first steps, and DFT finished it. No distortion of lower symmetry was looked for, except any that an order of spins or orbitals brings, so the crystal may be unstable against one.", "The values with spin–orbit coupling rest on a further run, with no atom moved. All the others leave it out. With Pa to Cm we haven't tested the coupling's effect on the formation energy against measurement, and it can differ much between functionals and between programs.", "The hull is built from a list of measured and predicted phases of these elements, in the same method. Most of those were relaxed by a learned potential and then loosely by DFT, which in a few left the potential's cell as it was.", "In our tests the cohesive energies of Th to Cm missed by up to 1 eV per atom.", "A label such as Li1 counts that element's sites, in the structure's order.", "The formation energy is relative to bcc Li, tetragonal Pa and trigonal Se.", "Our list of phases has no other structure of this formula, so none was compared.", "Few compounds of Pa have been made, so a missing competing phase is likelier than usual.", "Protactinium has no stable isotope, so this crystal is radioactive.", "The gap in r²SCAN is typically 20 to 30% too narrow, by our tests.", "With spin–orbit coupling a gap in r²SCAN is usually too narrow, so it needn't be nearer the real one than the gap without."], "values": {"formation_energy_eV_per_atom": -1.523, "energy_above_hull_meV_per_atom": 0, "cohesive_energy_eV_per_atom": 4.18, "band_gap_eV": 1.57, "gap_is_direct": false, "least_direct_gap_eV": 1.61, "density_g_per_cm3": 5.3, "volume_Å3_per_atom": 22.24, "magnetic_order": "none", "formation_energy_with_spin_orbit_eV_per_atom": -1.532, "band_gap_with_spin_orbit_eV": 1.41, "least_direct_gap_with_spin_orbit_eV": 1.43, "dimensions_of_bonding": 3, "is_polar": false, "nearest_neighbours_Å": {"Pa–Se": 2.69, "Li–Se": 2.7}, "neighbours": {"Li1": "6 Se (2 at 2.70, 2 at 2.76 and 2 at 3.01 Å) [LiSe₆ octahedron, uneven bonds, angles 84 to 95°]", "Li2": "6 Se (2 at 2.72, 2 at 2.87 and 2 at 2.88 Å) [LiSe₆ octahedron, angles 86 to 95°]", "Li3": "6 Se (2 at 2.74, 2 at 2.89 and 2 at 2.90 Å) [LiSe₆ octahedron, angles 84 to 92°]", "Pa": "6 Se (2 at 2.69, 2 at 2.79 and 2 at 2.84 Å) [PaSe₆ octahedron, angles 84 to 94°]", "Se1": "1 Pa at 2.69 Å and 5 Li at 2.70 to 2.89 Å", "Se2": "2 Pa at 2.79 and 2.84 Å and 4 Li at 2.87 to 3.01 Å"}, "shortest_distances_of_other_pairs_Å": {"Li–Li": 3.68, "Li–Pa": 3.75}, "lowest_mixture_of_other_formulas": [{"formula": "LiPaSe3", "space_group": "C2/c", "share_of_atoms": 0.625, "formation_energy_eV_per_atom": -1.508, "structure_is_from": "OQMD"}, {"formula": "Li2Se", "space_group": "Fm-3m", "share_of_atoms": 0.375, "formation_energy_eV_per_atom": -1.429, "structure_is_from": "the Materials Project"}], "energy_above_that_mixture_meV_per_atom": -45}, "structure": {"cell": {"a": 6.823, "b": 7.975, "c": 6.961, "beta": 110.09}, "sites": [["Li", "2e", 0, 0.1043, 0.25], ["Li", "2e", 0, 0.6425, 0.25], ["Li", "2f", 0.5, 0.8845, 0.25], ["Pa", "2f", 0.5, 0.3545, 0.25], ["Se", "4g", 0.2454, 0.1246, 0.0071], ["Se", "4g", 0.2581, 0.3856, 0.4997]], "relaxed_in": "r²SCAN", "before_relaxation": {"source": "a calculated one from the Alexandria database", "space_group": "P2/c", "cell": {"a": 6.833, "b": 7.979, "c": 6.979, "beta": 110.22}, "sites": [["Li", "2e", 0, 0.1081, 0.25], ["Li", "2e", 0, 0.6402, 0.25], ["Li", "2f", 0.5, 0.8832, 0.25], ["Pa", "2f", 0.5, 0.354, 0.25], ["Se", "4g", 0.2446, 0.1236, 0.0059], ["Se", "4g", 0.2572, 0.3853, 0.4997]]}}, "notes_on_the_results": {"notes": ["Through its 6 Se, Li1 shares edges with 10 Li and 2 Pa, and corners with 2 Li (Li–Se–Li 175°) and 4 Pa. Through its 6 Se, Li2 shares edges with 8 Li and 4 Pa, and corners with 4 Li (Li–Se–Li 177°) and 2 Pa. Through its 6 Se, Li3 shares edges with 8 Li and 4 Pa, and corners with 6 Li (Li–Se–Li 175 to 177°). Through its 6 Se, Pa shares edges with 10 Li and 2 Pa, and corners with 6 Li.", "The relaxed crystal is itself among the listed phases, one from Alexandria.", "No moments survive from a start with parallel spins.", "The band gap is indirect, from a point near k = (0.43, 0, −0.49) to the zone-boundary point k = (0.5, 0.5, 0). The least direct gap lies at a point near k = (0, 0.11, 0). Here k is in the reciprocal axes of the conventional cell."]}, "run_times": {"relaxation_and_ground_state": ["The learned potential PET-MAD, first guess at the structure, which DFT may not use (16 atoms): 11 s on 4 vCPUs (Intel Xeon).", "r²SCAN single point, 2 runs (16 atoms): 18 s (16 k-points) and 23 s (36 k-points, spin-polarised) on 4 vCPUs (Intel Xeon).", "r²SCAN single point (16 atoms, 120 k-points): 13 s on 16 vCPUs (Intel Xeon).", "r²SCAN relaxation (16 atoms, 36 k-points, 7 steps): 9 s on 16 vCPUs (AMD EPYC).", "r²SCAN single point with band energies, 3 runs (16 atoms, 36 k-points): from 7 s (bands at 29 k-points) to 17 s (bands at 78 k-points) on 16 vCPUs, summing to 37 s.", "r²SCAN single point with band energies (16 atoms, 36 k-points, bands at 8 k-points): 23 s on 4 vCPUs (Intel Xeon).", "r²SCAN+SOC single point with band energies, 2 runs (16 atoms, 16 k-points): 19 s (bands at 15 k-points) and 23 s (with a search for the band edges over many further k-points) on 16 vCPUs (Intel Xeon).", "Together these used 32 vCPU-minutes."]}}